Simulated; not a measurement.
{"formula": "MnTaTe4", "space_group": "C2/m", "property": "band gap", "method": {"name": "HSE06, without phonons or spin–orbit coupling", "program": "dft", "known_error": "In our tests HSE06 left no gap in two magnets that are measured to have one of about 1 eV or more."}, "notes": ["The calculation keeps the crystal's symmetry, so it could miss a gap that needs orbitals or charges to order, or atoms to pair.", "Spin–orbit coupling, which is left out, can open a gap in a partly filled 4d or 5d shell.", "The remaining notes are on the crystal's structure and ground state.", "r²SCAN+rVV10 can give a metal moments that are too large, or that the real one lacks, and can choose the wrong order."], "structure": {"cell": {"a": 14.588, "b": 3.801, "c": 6.765, "beta": 117.16}, "sites": [["Mn", "2a", 0, 0, 0], ["Ta", "2d", 0, 0.5, 0.5], ["Te", "4i", 0.1292, 0, 0.7969], ["Te", "4i", 0.3735, 0, 0.7071]], "relaxed_in": "r²SCAN+rVV10", "starting_structure": "a calculated one from the Alexandria database"}, "values": {"band_gap_eV": 0.0}, "ground_state": {"method": "r²SCAN+rVV10", "program": "dft", "energy_above_hull_meV_per_atom": 40, "band_gap_eV": 0.0, "band_gap_with_spin_orbit_eV": 0.0, "magnetic_order": "ferromagnetic"}, "notes_on_the_results": {"notes": ["Neither spin has a gap at the Fermi level in HSE06."]}, "run_times": {"this_property": ["HSE06 single point with band energies, 2 runs (6 atoms, 108 k-points, bands at 12 k-points, spin-polarised): 39 to 58 s each on 16 vCPUs (AMD EPYC).", "PBEsol+U single point, 2 runs (6 atoms, 16 k-points, spin-polarised): 4 to 7 s each on 4 vCPUs (AMD EPYC).", "PBEsol+U search for the lowest filling of the orbitals (6 atoms, 16 k-points, spin-polarised, light settings): 79 s on 4 vCPUs (Intel Xeon).", "PBEsol+U single point, 4 runs (6 atoms, 16 k-points, spin-polarised): 6 to 36 s each on 4 vCPUs, summing to 77 s.", "Together these used 37 vCPU-minutes."]}}